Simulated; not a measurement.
{"formula": "Li2CoIn8", "space_group": "P4/mmm", "property": "orbital make-up of the electronic states", "method": {"name": "r²SCAN, with Löwdin's projections of the states", "program": "our DFT code", "known_error": "In our tests on 61 crystals, our DFT code and VASP agreed within 0.05 eV on a centre and 1 point on a share nine times in ten, but another choice of orbitals often changes a share by 10 to 60% of itself, and typically moves a centre by 0.1 eV, or by 0.3 for an early metal's d and 0.7 for a metal's p."}, "notes": ["Our DFT code projects the states on free atoms' orbitals, made orthogonal by Löwdin's method, and our own script averages over energy, so counts and shares are approximate.", "A shell's centre is the mean energy of the middle 80% of its filled states, over all its element's atoms, and its marks are the means around their 10% and 90% points. Its count includes its share of the bonds, so a formally empty shell has one too.", "Energies are from the Fermi level, and states are counted down to −12 eV, or −17 for In 5s and In 5p. A shell may have gaps between its marks, so its centre is a mean and needn't be a level. Weight in a distant band can pull a mark far out, and the centre too.", "Densities of states are of both spins, and are converged to about 5%, except beside narrow peaks and in dips. Those at the Fermi level are averaged over about 0.1 eV, so beside a steep edge they take in its tail.", "The rest of the states lies in shells that aren't named, such as most elements' outer s, or in no orbital, as between the atoms. Most metals' empty p shells aren't projected on, so their neighbours' counts and shares take in part of that weight.", "These states are calculated without spin–orbit coupling, which would split In 5p.", "The remaining notes are on the crystal's structure and ground state.", "r²SCAN puts the magnetic metals Cr, Fe and Co too low in energy beside many of their compounds, so one that has been made can seem unstable, most of all where that element is among its competing phases."], "caution": "The crystal's structure or ground state is in some doubt; see the notes after the results.", "values": {"filled_shells": {"Co 3d": {"electrons_per_atom": 8.0, "centre_eV": -1.36, "lower_mark_eV": -2.7, "upper_mark_eV": -0.4}, "In 5s": {"electrons_per_atom": 1.2, "centre_eV": -5.35, "lower_mark_eV": -8.7, "upper_mark_eV": -1.5}, "In 5p": {"electrons_per_atom": 2.1, "centre_eV": -3.34, "lower_mark_eV": -7.6, "upper_mark_eV": -0.6}}, "states_at_the_fermi_level_per_eV_per_atom": 0.35, "mean_states_per_eV_per_atom_in_ranges_from_the_fermi_level": {"−1.5 to 0 eV": 0.6, "−0.3 to 0 eV": 0.39, "0 to 0.3 eV": 0.34, "0 to 1.5 eV": 0.39}, "shares_at_the_fermi_level_percent": {"In 5p": 56, "Co 3d": 24, "In 5s": 15, "the rest": 4}, "states_at_the_fermi_level_per_eV_per_atom_of_its_element": {"Co 3d": 0.93, "In 5s": 0.075, "In 5p": 0.27}}, "structure": {"cell": {"a": 4.473, "c": 11.963}, "sites": [["Li", "2g", 0, 0, 0.301], ["Co", "1a", 0, 0, 0], ["In", "2e", 0, 0.5, 0.5], ["In", "2h", 0.5, 0.5, 0.309], ["In", "4i", 0, 0.5, 0.1236]], "relaxed_in": "r²SCAN", "starting_structure": "a calculated one from the Alexandria database"}, "ground_state": {"method": "r²SCAN", "program": "our DFT code", "energy_above_hull_meV_per_atom": 23, "magnetic_order": "antiferromagnetic"}, "notes_on_the_results": {"notes": ["Within 1.5 eV of the Fermi level the density of states, per eV and atom and averaged over about 0.1 eV, is highest (0.77) at −1.10 eV. It stays above half of that from −2.83 to −0.12 eV, which reaches beyond those 1.5 eV. Within 1.5 eV of the Fermi level it is lowest (0.33) at +0.25 eV.", "The remaining notes are on the crystal's structure and ground state.", "Only some starts reach its moments, and DFT often gives such a metal moments that the real one lacks, so this one's may not be real."]}, "run_times": {"this_property": ["Our DFT code, r²SCAN single point with density of states (22 atoms, 6×6×6 k-mesh, 11×11×11 k-mesh for the density of states, spin-polarised): 2.8 min on 16 vCPUs (Intel Xeon)."]}}